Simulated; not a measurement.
{"formula": "KInAs2O7", "space_group": "P-1", "property": "effective masses", "method": {"name": "r²SCAN without spin–orbit coupling or phonons, as the bare bands' conductivity masses, averaged over each edge's carriers at 300 K", "program": "The DFT code and BoltzTraP2 26.3.1", "known_error": "We have no test on bands as narrow as its holes', whose masses depend strongly on the functional, and whose real carriers often hop as small polarons, while in our tests the electrons' masses of 12 semiconductors were 8% off HSE06's."}, "notes": ["A carrier's mass is the harmonic mean over directions.", "The distance to the next band is the least at one k-point, among the states within 0.1 eV of the edge.", "A density-of-states mass gives the effective density of states at 300 K, and can lie under the conductivity mass where a band isn't parabolic.", "Values are capped at 50 mₑ. A heavier mass is only rough, and the interpolation's noise can make it far too light.", "Coordinates of k are in the reciprocal axes of the conventional cell.", "The remaining notes are on the crystal's structure and ground state.", "The gap in r²SCAN is typically 20 to 30% too narrow, by our tests."], "values": {"electron_mass_mₑ": 0.46, "electron_masses_by_direction_mₑ": {"at 16° from c": 0.44, "at 11° from a": 0.46, "at 12° from the normal to the ac plane": 0.47}, "electron_density_of_states_mass_mₑ": 0.45, "effective_density_of_conduction_states_at_300_K_per_cm3": 7.6e+18, "conduction_bottom_at": "Γ", "distance_to_the_next_conduction_band_eV": 1.47, "hole_mass_mₑ": 26, "hole_masses_by_direction_mₑ": {"at 9° from [101]": 12, "at 7° from the normal to the ac plane": 40, "at 24° from [10−1]": "over 50"}, "hole_density_of_states_mass_mₑ": 13, "effective_density_of_valence_states_at_300_K_per_cm3": 1.2e+21, "valence_top_at": "zone-boundary point k = (0.5, 0.5, 0)", "distance_to_the_next_valence_band_eV": 0.01}, "structure": {"cell": {"a": 7.729, "b": 8.57, "c": 10.51, "alpha": 88.49, "beta": 89.78, "gamma": 73.97}, "sites": [["K", "2i", 0.1547, 0.457, 0.1759], ["K", "2i", 0.1819, 0.9399, 0.3234], ["In", "2i", 0.2338, 0.7391, 0.908], ["In", "2i", 0.2349, 0.2301, 0.6008], ["As", "2i", 0.1227, 0.6687, 0.6062], ["As", "2i", 0.1617, 0.1482, 0.927], ["As", "2i", 0.4396, 0.3262, 0.8533], ["As", "2i", 0.4513, 0.7943, 0.6348], ["O", "2i", 0.0116, 0.2913, 0.0057], ["O", "2i", 0.0118, 0.7817, 0.4841], ["O", "2i", 0.0674, 0.7803, 0.7373], ["O", "2i", 0.0941, 0.4844, 0.6229], ["O", "2i", 0.1097, 0.1664, 0.772], ["O", "2i", 0.1922, 0.9651, -0.0051], ["O", "2i", 0.2683, 0.4923, 0.8648], ["O", "2i", 0.3345, 0.2661, 0.4144], ["O", "2i", 0.3323, 0.97, 0.5688], ["O", "2i", 0.3522, 0.6473, 0.5755], ["O", "2i", 0.366, 0.6553, 0.0907], ["O", "2i", 0.3731, 0.1839, 0.9516], ["O", "2i", 0.4543, 0.7734, 0.7939], ["O", "2i", 0.4658, 0.2484, 0.7069]], "relaxed_in": "r²SCAN", "starting_structure": "a calculated one from the Materials Cloud three-dimensional crystals database, as copied in the data set Massive Atomic Diversity"}, "ground_state": {"method": "r²SCAN", "program": "dft", "energy_above_hull_meV_per_atom": 0, "magnetic_order": "none"}, "notes_on_the_results": {"notes": ["Holes, whose edge lies at the zone-boundary point k = (0.5, 0.5, 0): 12.3 mₑ at 9° from [101], 40.0 at 7° from the normal to the ac plane and 98 at 24° from [10−1], with a harmonic mean of 25.7. Their density-of-states mass, with all bands and valleys, is 12.9 mₑ. At the edge's own wavevector, the next band lies 0.17 eV lower. Among the states within 0.1 eV of the edge, that vertical distance falls to about 0.01 eV."]}, "run_times": {"this_property": ["r²SCAN single point with band energies, 6 runs (44 atoms, 18 k-points): from 10 s (bands at 1 k-point) to 2.0 min (bands at 253 k-points) on 16 vCPUs (AMD EPYC), summing to 7.0 min.", "BoltzTraP2, band interpolation and Boltzmann transport (44 atoms, 12 bands, 517 irreducible k-points): 7 s on 4 vCPUs (AMD EPYC).", "Together these used 1.9 vCPU-hours."]}}